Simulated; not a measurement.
{"material": "amorphous Mg₃₆Al₃₃Si₃₁ oxide", "nominal_atomic_percent": {"Al": 13.33, "Mg": 14.55, "O": 59.6, "Si": 12.53}, "how_its_cells_were_made": "The learned potential PET-MAD-S 1.6 cooled 6 melts of about 103 atoms (starting temperature 3400 to 4000 K) at 76 to 88 K/ps, with its pressure corrected to DFT's, to 45% of their starting temperature, and then to 300 K in a few ps. VASP, in r²SCAN+rVV10 without spin, then relaxed each glass's atoms and volume at 0 K. Springs kept the hot anions from pairing. So fast a quench leaves more disorder than a real glass has, and the composition may really crystallise or unmix.", "cell": "Number 3 of 6. One cell's values scatter about the glass's.", "atoms_in_the_cell": {"Al": 14, "Mg": 15, "O": 62, "Si": 13}, "structure": {"method": "A learned potential's quench, last relaxed in r²SCAN+rVV10 by our DFT code.", "cubic_cell_side_angstrom": 10.613, "positions_angstrom": {"Al": [[5.11, 8.09, 2.08], [8.61, 9.66, 4.56], [0.42, 6.08, 7.8], [8.81, 6.93, 2.66], [1.78, 6.19, 10.03], [9.48, 1.94, 4.45], [6.05, 5.14, 3.51], [4.4, 2.54, 2.17], [0.01, 2.79, 7.22], [4.82, 3.84, 6.25], [5.17, 6.51, 9.81], [5.66, 6.72, 6.43], [5.52, 9.29, 5.12], [10.06, 3.58, 1.56]], "Mg": [[1.05, 10.33, 4.2], [9.37, 0.85, 1.94], [9.02, 6.48, 5.15], [2.06, 3.13, 0.71], [1.95, 2.91, 5.17], [8.91, 5.98, 10.38], [4.67, 9.72, 8.87], [8.8, 3.28, 9.23], [10.38, 8.51, 10.23], [3.6, 6.55, 4.37], [7.55, 9.17, 7.68], [2.56, 10.54, 1.09], [6.95, 3.12, 1.01], [1.54, 10.59, 7.92], [7.3, 8.76, 0.25]], "O": [[10.23, 1.79, 8.8], [0.13, 2.15, 0.68], [5.83, 7.55, 0.49], [5.88, 6.01, 8.15], [8.86, 7.53, 1.0], [7.42, 0.87, 7.43], [1.94, 4.72, 4.3], [4.38, 7.79, 8.87], [3.03, 9.4, 7.69], [5.25, 1.3, 8.74], [8.75, 4.16, 0.62], [7.87, 1.95, 5.06], [6.28, 3.2, 6.81], [5.83, 3.61, 2.73], [5.28, 2.13, 0.68], [0.88, 4.62, 1.73], [4.66, 0.07, 5.67], [10.53, 9.21, 8.35], [2.88, 1.69, 1.77], [0.87, 9.61, 5.99], [3.83, 7.11, 6.34], [8.89, 9.36, 6.28], [6.2, 9.56, 1.89], [4.0, 10.59, 10.43], [10.33, 7.18, 6.58], [9.7, 0.23, 3.85], [1.8, 4.4, 9.56], [5.67, 4.95, 0.17], [2.04, 6.84, 8.27], [0.46, 4.49, 7.19], [3.21, 2.5, 9.68], [7.56, 5.94, 3.39], [0.15, 2.21, 5.55], [4.81, 6.13, 2.52], [7.55, 2.01, 9.91], [8.3, 5.05, 8.8], [5.0, 1.05, 3.28], [7.48, 1.22, 2.15], [6.11, 8.46, 6.53], [5.24, 5.33, 5.18], [6.77, 9.98, 9.35], [4.05, 2.73, 5.12], [8.84, 3.05, 7.23], [9.67, 2.71, 2.95], [1.4, 0.18, 9.98], [2.0, 6.85, 3.01], [9.59, 10.45, 0.21], [3.5, 4.05, 1.7], [4.9, 8.16, 3.94], [2.46, 0.99, 4.45], [1.33, 7.6, 0.55], [3.47, 8.65, 1.69], [6.91, 10.13, 4.26], [7.55, 6.28, 6.42], [8.92, 8.12, 3.92], [7.93, 7.57, 8.84], [1.82, 2.29, 7.52], [1.23, 9.46, 2.42], [3.65, 4.17, 7.5], [10.16, 5.93, 3.46], [10.61, 6.37, 9.5], [3.5, 6.11, 0.09]], "Si": [[1.07, 5.44, 3.17], [10.61, 0.94, 10.14], [3.25, 7.81, 7.71], [6.43, 0.25, 2.82], [7.58, 2.31, 6.58], [4.41, 5.23, 1.16], [1.98, 8.12, 1.94], [7.53, 6.19, 8.05], [2.58, 3.43, 8.46], [10.36, 8.82, 6.8], [4.02, 1.14, 4.7], [6.84, 0.96, 8.96], [4.39, 1.49, 10.13]]}}, "density": {"method": "The volume that VASP's r²SCAN+rVV10 gave after the learned potential's quench.", "known_error": "It was 4% from the measured density (root mean square) in 45 oxide glasses and dense films.", "g_per_cm3": 2.92}, "thermal_conductivity": {"method": "Calculated by the harmonic theory of Allen and Feldman, in r²SCAN+rVV10 without spin, by our plane-wave PAW DFT code. That relaxed the cell's atoms again at its volume, to 0.003 eV/Å, and found its force constants by perturbation theory, at 500 eV and Γ. They were interpolated to 4×4×4 wavevectors, with the long-ranged forces of the Born charges. A mode's diffusivity sums its couplings to the others by the heat flux, and we gave that sum's delta function a Gaussian's standard deviation of 1.4 meV, which is four spacings of the lower half of the modes. The modes have Bose–Einstein statistics, and the structure is frozen at every temperature. Anharmonicity, the long free paths of sound waves, any electrons' heat and a film's interfaces are left out.", "known_error": "It usually reads low, and it failed its check on films. For about 55 bulk oxide glasses at room temperature, it gave a median 0.8 of the measured value, and 0.65 to 1.1 for eight in ten. About a quarter of those were measured as diffusivities, which we multiplied by our own heat capacities. For 19 oxide and nitride films the median was 0.8 too, but that range was 0.5 to 1.6, and it predicted the changes between one laboratory's films no better than assuming none. In–Zn and In–Ga–Zn oxides read 0.45 to 0.75, and no oxide of Hf or Zr could be checked. Other temperatures are nearly unchecked, and the cold values can be much lower still, as Si₃N₄'s was at 100 K.", "at_300_k_w_per_m_k": 1.2, "along_x_y_and_z_at_300_k_w_per_m_k": [1.21, 1.2, 1.21], "by_temperature_w_per_m_k": {"100 K": 0.53, "150 K": 0.794, "200 K": 0.981, "250 K": 1.11, "300 K": 1.2, "400 K": 1.32, "500 K": 1.39, "600 K": 1.43}}, "dielectric_response": {"method": "Perturbation theory in r²SCAN+rVV10 by our DFT code, on a shifted 2×2×2 mesh, with the ions' part from the harmonic modes at Γ. One soft mode can dominate that part in a cell.", "known_error": "These weren't themselves checked against measurements. In 356 oxide cells both constants were a median 2% above those of a method in VASP, whose static constant erred by about 25% against measured oxides. That one was 1.6 to 1.8 times too high for five of nine films with much La or Zr, and only 0.4 to 0.6 of the four highest measured constants, those of Nb₂O₅, SrTa₂O₆, LaLuO₃ and a bismuth borate.", "electronic_dielectric_constant": 2.66, "static_dielectric_constant": 7.97, "mean_born_charges_e": {"Al": 2.72, "Mg": 2.06, "O": -1.75, "Si": 3.04}}, "run_times": ["r²SCAN+rVV10 relaxation, perturbation theory with a field and Allen–Feldman sums in our DFT code (104 atoms): 426 s on 16 vCPUs (AMD EPYC)."]}